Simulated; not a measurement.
{"formula": "Bi2In2Se5", "space_group": "P-3m1", "property": "Seebeck coefficient against doping and temperature", "of": {"carriers": "electrons"}, "method": {"name": "Boltzmann equation at a constant relaxation time, on HSE06's bands with spin–orbit coupling, as our own script fitted them to its levels and r²SCAN's", "program": "The DFT code and BoltzTraP2 26.3.1", "known_error": "In our tests on five undoped semimetals at 300 K, it had the wrong sign in two, and missed the measured coefficients by 8 to 79 μV/K, while it gave another, Fe₂VAl, a false gap of about 1 eV. In later tests with the DFT code on ScAs and WSi₂, whose bands overlap by over 1 eV, it had the right signs, and missed their small coefficients by up to 7 μV/K. Our only test on a doped crystal whose bands overlap by over 0.1 eV in r²SCAN was Cu₃SbSe₄, which is really a semiconductor, and there it missed measured coefficients by up to 370 μV/K. Our checks add no k-points between the lines that a note describes, so a value can occasionally be off by several times what they show, above all where many bands cross near an edge, as in a supercell."}, "notes": ["Each mass is that of one parabolic band with as many electrons and the same conductivity or Seebeck coefficient. Those are of the electrons alone, and count the undoped crystal's own among them.", "The values without an axis are for grains of all orientations side by side.", "While one sign of carrier conducts, the coefficient depends on how the relaxation time changes with energy, and not on its length. The second set of values has scattering in proportion to the density of states, which in doped crystals missed measurements by more, nearly always falling short, and sometimes had the wrong sign. Among undoped semimetals it had the measured sign in CoSi, NbP, NbAs, TaAs and ScAs, but on r²SCAN's bands not in Fe₂VAl.", "Doping only moves the Fermi level in the static crystal's bands, which is crude at 10²¹ per cm³. Phonon drag and polarons are left out, and whether the crystal can be so doped or so heated isn't calculated."], "caution": "Some of these results are doubtful; see the notes after them.", "values": {"net_doping_per_cm3": [1e+18, 1e+19, 1e+20, 1e+21], "seebeck_coefficient_microvolt_per_K": {"300 K": [10, 10, 8, -22], "600 K": [13, 13, 9, -30], "900 K": [8, 8, 5, -28]}, "seebeck_coefficient_with_scattering_by_density_of_states_microvolt_per_K": {"300 K": [0, 0, -1, 3], "600 K": [-1, -1, 0, 8], "900 K": [1, 1, 2, 11]}, "seebeck_coefficient_by_axis_microvolt_per_K": {"a": {"300 K": [11, 11, 10, -16], "600 K": [18, 18, 15, -19], "900 K": [17, 17, 14, -17]}, "c": {"300 K": [1, 0, -10, -41], "600 K": [-14, -15, -24, -62], "900 K": [-34, -34, -40, -66]}}, "conductivity_over_relaxation_time_1e18_per_ohm_m_s": {"300 K": [59, 59, 58, 66], "600 K": [63, 63, 62, 69], "900 K": [68, 68, 68, 72]}, "conductivity_over_relaxation_time_by_axis_1e18_per_ohm_m_s": {"a": {"300 K": [77, 77, 76, 73], "600 K": [80, 80, 78, 78], "900 K": [85, 85, 84, 84]}, "c": {"300 K": [23, 23, 24, 51], "600 K": [29, 29, 30, 49], "900 K": [35, 35, 36, 50]}}, "undoped_seebeck_coefficient_microvolt_per_K": {"300 K": 10, "600 K": 13, "900 K": 8}, "undoped_seebeck_coefficient_with_scattering_by_density_of_states_microvolt_per_K": {"300 K": 0, "600 K": -1, "900 K": 1}, "undoped_seebeck_coefficient_by_axis_microvolt_per_K": {"a": {"300 K": 11, "600 K": 18, "900 K": 17}, "c": {"300 K": 1, "600 K": -14, "900 K": -34}}, "undoped_conductivity_over_relaxation_time_1e18_per_ohm_m_s": {"300 K": 59, "600 K": 63, "900 K": 68}, "undoped_conductivity_over_relaxation_time_by_axis_1e18_per_ohm_m_s": {"a": {"300 K": 77, "600 K": 80, "900 K": 85}, "c": {"300 K": 23, "600 K": 29, "900 K": 35}}, "undoped_carriers_of_each_sign_per_cm3": {"300 K": 3.7e+20, "600 K": 4.3e+20, "900 K": 5.4e+20}, "fermi_level_above_the_conduction_band_bottom_eV": {"300 K": [0.46, 0.47, 0.48, 0.63], "600 K": [0.47, 0.47, 0.48, 0.62], "900 K": [0.47, 0.47, 0.49, 0.6]}, "conductivity_mass_in_electron_masses": {"300 K": [0.52, 0.51, 0.5, 0.46], "600 K": [0.5, 0.5, 0.49, 0.51], "900 K": [0.52, 0.52, 0.52, 0.58]}, "seebeck_mass_in_electron_masses": {"300 K": [1.1, 1.1, 1.1, 1.2], "600 K": [1.1, 1.1, 1.1, 1.2], "900 K": [1.1, 1.1, 1.1, 1.1]}, "highest_power_factor_over_relaxation_time_1e10_W_per_m_K2_s": {"300 K": 3.2, "600 K": 6.0, "900 K": 5.8}, "doping_at_that_power_factor_per_cm3": {"300 K": 1e+21, "600 K": 1e+21, "900 K": 1e+21}, "seebeck_coefficient_at_that_power_factor_microvolt_per_K": {"300 K": -22, "600 K": -30, "900 K": -28}, "overlap_of_these_bands_eV": 0.63}, "structure": {"cell": {"a": 4.157, "c": 16.326}, "sites": [["Bi", "2c", 0, 0, 0.322], ["In", "2d", "1/3", "2/3", 0.1005], ["Se", "1a", 0, 0, 0], ["Se", "2d", "1/3", "2/3", 0.4157], ["Se", "2d", "1/3", "2/3", 0.799]], "relaxed_in": "r²SCAN+rVV10", "starting_structure": "a calculated one from the Alexandria database"}, "ground_state": {"method": "r²SCAN+rVV10", "program": "dft", "energy_above_hull_meV_per_atom": 59, "magnetic_order": "none"}, "notes_on_the_results": {"notes": ["The bands are r²SCAN's, corrected by a fit to HSE06's own levels at 34 k-points. Near the edges the fit misses a point that is left out of it by about 6 meV, on average.", "The bands have an overlap of 0.63 eV, against an overlap of 0.53 eV in r²SCAN with spin–orbit coupling. A narrow gap or an overlap can change much with the method, and these results with it. HSE06 was made self-consistent on a thin k-mesh, which can widen a narrow gap by about 0.05 eV.", "The sums count the calculated bands' states within 1.2 eV of the band edges, with BoltzTraP2's limit on the Fermi function's argument (fd._FD_XMAX) set to 60. For the second set, our script finds the mean squared velocity at each energy in bins of 0.005 meV, on up to eight randomly shifted k-meshes.", "BoltzTraP2 interpolated the bands from 5,058 k-points that symmetry leaves distinct, and misses further points near the edges by about 1 meV. The crystal's lattice planes lie up to 16.3 Å apart, so each k-point near a band edge was put on a line of 16 across the zone, at right angles to those planes. As a check, the sums were repeated with lines of half as many, and with a Fourier series that is smoother from one line to the next, and on a coarser mesh of the interpolated bands, each time with other random shifts. That changes the given tables of Seebeck coefficients and conductivities by 1% or less, with a coefficient's size taken as at least 86 μV/K and at most 500.", "If the real crystal has a gap, even HSE06 may leave it too narrow or closed, since the structure was relaxed without one, which can move the bonds that set it.", "The undoped crystal's own electrons and holes change the coefficient by 10 μV/K or more up to 10²¹ per cm³ at 300 K, up to 10²¹ at 600 K and up to 10²¹ at 900 K, and the second set's often at heavier doping and lower temperature too. Those values, of which some even have their sign reversed, hang on the overlap, and on giving electrons and holes the same relaxation time.", "The undoped values hang on the overlap, and the coefficient above all on the assumption that electrons and holes have the same relaxation time. At 600 K the two sets disagree even in its sign, so the bands alone don't settle it.", "The highest power factor is sought among the dopings of 10¹⁷ to 10²¹ per cm³ that give the coefficient the carriers' own sign, and leave the Fermi level within 0.5 eV of the overlap. At 300, 600 and 900 K it is still rising at one of those limits. At 300, 600 and 900 K its coefficient is under 100 μV/K in size, so the carriers' own conduction of heat would leave a poor thermoelectric.", "The remaining notes are on the crystal's structure and ground state.", "Spin–orbit coupling takes the ground state's density of states at the Fermi level from 0.16 to 0.22 per eV per atom."]}, "run_times": {"this_property": ["r²SCAN single point, 2 runs (9 atoms): 9 s (72 k-points) and 22 s (441 k-points) on 4 vCPUs (AMD EPYC).", "r²SCAN single point with band energies, 2 runs (9 atoms, 225 k-points): 11 s (bands at 115 k-points) and 25 s (bands at 401 k-points) on 16 vCPUs (AMD EPYC).", "r²SCAN single point with band energies, 2 runs (9 atoms, 225 k-points): 22 s (bands at 21 k-points) and 29 s (bands at 35 k-points) on 4 vCPUs (AMD EPYC).", "r²SCAN+SOC single point with band energies, 13 runs (9 atoms, 300 k-points): from 16 s (bands at 4 k-points) to 45 s (bands at 91 k-points) on 16 vCPUs (AMD EPYC), summing to 7.1 min.", "Gaussian-process model of a hybrid's correction to the bands, 3 runs: 2 s each on 4 vCPUs (AMD EPYC), summing to 6 s.", "HSE06+SOC single point with band energies, 2 runs (9 atoms, 16 k-points, light settings): 2.3 min (bands at 12 k-points) and 3.1 min (bands at 18 k-points) on 16 vCPUs (AMD EPYC).", "r²SCAN+SOC single point with band energies, 41 runs (9 atoms, 300 k-points): from 39 s to 6.1 min (both of those: bands at 107 k-points) on 16 vCPUs (Intel Xeon), summing to 80 min.", "BoltzTraP2, band interpolation and Boltzmann transport, 2 runs (9 atoms, 7 bands, 5,058 irreducible k-points): 3.9 to 4.8 min each on 16 vCPUs (AMD EPYC).", "BoltzTraP2, band interpolation and Boltzmann transport, 2 runs (9 atoms, 7 bands): 1.7 min (2,546 irreducible k-points) and 3.1 min (5,058 irreducible k-points) on 4 vCPUs (AMD EPYC).", "Together these used 28 vCPU-hours."]}}